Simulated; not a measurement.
{"formula": "KCrV2O7", "space_group": "P2/c", "property": "orbital make-up of the electronic states", "method": {"name": "r²SCAN+U (U = 1 eV on Cr and 1 eV on V), with Löwdin's projections of the states", "program": "our DFT code", "known_error": "In our tests on eleven compounds of Cr to Ni, VASP's U, which acts on other orbitals than our DFT code's, gave the d states 1 to 9 points more of the valence edge, in one made the lowest empty state another band's, and moved the d states' centre up by up to 0.4 eV and the anion's p down by up to 0.6 in the five where those were compared, while another choice of orbitals often changes a share by 10 to 60% of itself."}, "notes": ["Our DFT code projects the states on free atoms' orbitals, made orthogonal by Löwdin's method, and our own script averages over energy, so counts and shares are approximate.", "A shell's centre is the mean energy of the middle 80% of its filled states, over all its element's atoms, and its marks are the means around their 10% and 90% points. Its count includes its share of the bonds, so a formally empty shell has one too.", "What a shell has below the lowest energy that is counted, as in the 2s bands of N, O and F, is left out, so its count can be short.", "Energies are from the valence-band top, and states are counted down to −12 eV, or −17 for K 3p. A shell may have gaps between its marks, so its centre is a mean and needn't be a level. Weight in a distant band can pull a mark far out, and the centre too.", "The U lowers the filled states of the shell that it acts on and raises the empty ones, so these figures depend on its size.", "The shares of the highest filled and the lowest empty state are means over any states that are degenerate with them. Those within 0.3 eV can differ, since a flatter band nearby can outweigh that state.", "The rest of the states lies in shells that aren't named, such as most elements' outer s, or in no orbital, as between the atoms. Most metals' empty p shells aren't projected on, so their neighbours' counts and shares take in part of that weight.", "The remaining notes are on the crystal's structure and ground state.", "In our tests on oxides, the gap in r²SCAN with a U missed measured ones by 0.5 eV on average, and was about as often too wide as too narrow.", "r²SCAN+U can choose the wrong magnetic order, or give one to a crystal that really has none."], "caution": "The crystal's structure or ground state is in some doubt; see the notes after the results.", "values": {"filled_shells": {"K 3p": {"electrons_per_atom": 6.0, "centre_eV": -11.96, "lower_mark_eV": -12.1, "upper_mark_eV": -11.9}, "Cr 3d": {"electrons_per_atom": 4.0, "centre_eV": -2.19, "lower_mark_eV": -5.3, "upper_mark_eV": -0.2}, "V 3d": {"electrons_per_atom": 2.9, "centre_eV": -4.06, "lower_mark_eV": -5.5, "upper_mark_eV": -2.2}, "O 2p": {"electrons_per_atom": 4.8, "centre_eV": -3.29, "lower_mark_eV": -5.4, "upper_mark_eV": -1.5}}, "shares_within_0.3_eV_of_the_valence_band_top_percent": {"Cr 3d": 54, "O 2p": 38, "V 3d": 5, "the rest": 3}, "shares_within_0.3_eV_of_the_conduction_band_bottom_percent": {"V 3d": 75, "O 2p": 18, "Cr 3d": 4, "the rest": 3}, "shares_of_the_highest_filled_state_percent": {"Cr 3d": 58, "O 2p": 33, "V 3d": 6, "the rest": 4}, "shares_of_the_lowest_empty_state_percent": {"V 3d": 78, "O 2p": 11, "Cr 3d": 10, "the rest": 1}, "other_spins_edge_below_the_valence_band_top_eV": 1.1, "other_spins_edge_above_the_conduction_band_bottom_eV": 0.03, "top_and_bottom_have_opposite_spins": true}, "structure": {"cell": {"a": 8.107, "b": 4.846, "c": 6.859, "beta": 101.44}, "sites": [["K", "2e", 0, 0.3966, 0.25], ["Cr", "2b", 0.5, 0.5, 0], ["V", "4g", 0.3237, 0.0023, 0.1225], ["O", "2f", 0.5, 0.7138, 0.25], ["O", "4g", 0.1424, 0.1302, 0.6195], ["O", "4g", 0.2875, 0.3223, 0.0193], ["O", "4g", 0.3842, 0.1594, 0.3869]], "relaxed_in": "r²SCAN+U (U = 1 eV on Cr and 1 eV on V)", "starting_structure": "a calculated one from the Materials Project"}, "ground_state": {"method": "r²SCAN+U", "program": "our DFT code", "energy_above_hull_meV_per_atom": 2, "magnetic_order": "ferromagnetic", "kind_of_order_is_decided_in_this_method": false}, "notes_on_the_results": {"notes": ["The highest energy at which K 3p holds most of the states is −11.80 eV, and the next band begins 5.30 eV above that.", "The remaining notes are on the crystal's structure and ground state.", "The magnetic order is undecided, since the lowest states are too close to rank with confidence."]}, "run_times": {"this_property": ["Our DFT code, r²SCAN+U single point with density of states (22 atoms, 80 k-points, 756-point k-mesh for the density of states, spin-polarised): 96 s on 16 vCPUs (AMD EPYC)."]}}